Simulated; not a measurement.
{"formula": "SrAg3F6", "space_group": "Cmmm", "property": "effective masses", "method": {"name": "r²SCAN without spin–orbit coupling or phonons, as the bare bands' conductivity masses, averaged over each edge's carriers at 300 K", "program": "The DFT code and BoltzTraP2 26.3.1"}, "notes": ["A carrier's mass is the harmonic mean over directions.", "The distance to the next band is the least at one k-point, among the states within 0.1 eV of the edge.", "The moments are held in their order, which a real crystal may have lost at 300 K. Another order, even of nearly the same energy, can halve or double a heavy mass.", "Values are capped at 50 mₑ. A heavier mass is only rough, and the interpolation's noise can make it far too light.", "The remaining notes are on the crystal's structure and ground state.", "r²SCAN can choose the wrong magnetic order, or give one to a crystal that really has none."], "caution": "Some of these results are doubtful; see the notes after them.", "values": {"electron_mass_mₑ": 20, "electron_masses_by_direction_mₑ": {"along a": 11, "along b": 18, "along c": "over 50"}, "electron_density_of_states_mass_mₑ": 21, "effective_density_of_conduction_states_at_300_K_per_cm3": 2.3e+21, "distance_to_the_next_conduction_band_of_its_spin_eV": 1.55, "hole_mass_mₑ": 7.9, "hole_masses_by_direction_mₑ": {"along a": 3.6, "along b": 13, "along c": 41}, "hole_density_of_states_mass_mₑ": 8.1, "effective_density_of_valence_states_at_300_K_per_cm3": 5.8e+20, "distance_to_the_next_valence_band_of_its_spin_eV": 0.06}, "structure": {"cell": {"a": 7.473, "b": 11.511, "c": 3.917}, "sites": [["Ag", "2a", 0, 0, 0], ["Ag", "4f", 0.25, 0.25, 0.5], ["Sr", "2b", 0.5, 0, 0], ["F", "4j", 0, 0.3724, 0.5], ["F", "8p", 0.2093, 0.1212, 0]], "relaxed_in": "r²SCAN", "starting_structure": "a calculated one from the Alexandria database"}, "ground_state": {"method": "r²SCAN", "program": "dft", "energy_above_hull_meV_per_atom": 57, "magnetic_order": "antiferromagnetic"}, "notes_on_the_results": {"notes": ["Electrons: 11.1 mₑ along a, 18.4 along b and 380 along c, with a harmonic mean of 20.4. Their density-of-states mass, with all bands and valleys, is 20.6 mₑ. At the edge's own wavevector, the next band of its spin lies 2.22 eV higher. Among the states within 0.1 eV of the edge, that vertical distance falls to about 1.55 eV.", "The gap of these bands, 0.39 eV, is well under HSE06's, 1.43, so their edges may be other states than the real ones, or have other shapes.", "The magnetic cell is twice as large as the crystal's primitive cell. That folds the bands, so the next band can be the same one, brought from another wavevector.", "The remaining notes are on the crystal's structure and ground state.", "Without a U, the gap in r²SCAN of a compound with moments on an open d shell can be several times too narrow."], "on_the_method": {"known_error": "We have no test on magnets or on bands as narrow as its electrons' and holes', whose masses depend strongly on the functional, and whose real carriers often hop as small polarons."}}, "run_times": {"this_property": ["r²SCAN single point with band energies, 5 runs (20 atoms, 128 k-points, spin-polarised): from 11 s (bands at 1 k-point) to 63 s (bands at 320 k-points) on 16 vCPUs (AMD EPYC), summing to 3.4 min.", "BoltzTraP2, band interpolation and Boltzmann transport (20 atoms, 16 bands, 178 irreducible k-points): 7 s on 4 vCPUs (AMD EPYC).", "Together these used 55 vCPU-minutes."]}}